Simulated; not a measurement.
{"reaction": "AlMe3(NH3) → AlMe3 + NH3", "what": "Loss of NH3 from amminetrimethylaluminium as a neutral molecule, in the gas", "ligands": {"Me": "methyl", "NH3": "ammine"}, "about": "Each species is calculated as one uncharged molecule in vacuum, in its lowest form found, whatever its form in a real solid, liquid or vapour. Molecules are chosen to fill series, and some have never been made.", "series": ["Loss of NH3 from MMe3(NH3) as a neutral molecule, in the gas", "Loss of L from AlMe3L as a neutral molecule, in the gas", "Loss of NH3 from Al(NH3)Z3 as a neutral molecule, in the gas"], "method": {"program": "Our DFT code, in Gaussian basis sets, with all electrons and scalar relativity (X2C).", "structures": "Shapes, conformers and spins were searched with the learned potential OrbMol-v2. The lowest few of each spin were then relaxed in PBE0-D3(BJ), which also gave the harmonic vibrations. That used x2c-TZVPPall on C and H, and the energies' basis on other atoms.", "energies": "Single points on those structures, each with a search for lower electronic states, in x2c-TZVPPall (quadruple zeta from K on) with added diffuse functions, and with no counterpoise correction. Open shells are unrestricted, and so is a singlet where that lowers it. Each species has the spin that is lowest in ωB97M-V, which is the main method. ωB97M(2) is a double hybrid.", "CCSD(T)": "On restricted Hartree–Fock orbitals, in x2c-TZVPPall, plus MP2's change on going to x2c-QZVPPall with added diffuse functions. Hf to Hg instead have cc-pwCVTZ-PP and cc-pwCVQZ-PP, with core potentials. The valence is correlated, with any shells just under it, and the rest is frozen. It isn't extrapolated to a complete basis.", "ωB97M-V in PySCF": "A repeat in a second code, PySCF, on the same structures, in def2-TZVPPD, which has core potentials beyond Kr and otherwise no relativity.", "thermal_terms": "An ideal gas at 1 bar, of rigid rotors with PBE0-D3(BJ)'s unscaled harmonic vibrations. The entropy of modes under about 100 cm⁻¹ is damped by Grimme's formula. Only one conformer counts, so entropies and free energies of floppy molecules are rough. All the methods share these terms, and the spin–orbit shift.", "charges_and_bond_orders": "Intrinsic charges and spin populations come from our DFT code's own form of intrinsic atomic orbitals, and bond orders are Wiberg–Mayer indices in similar orbitals.", "spin_orbit_coupling": "Only degenerate radicals' first-order lowering is counted, from their PBE0 orbitals, or for a free atom from our DFT code's built-in PBE atom."}, "check_against_measurements": "On 25 measured binding enthalpies of neutral ligands (mostly CO on transition metals, and amines and ethers on group 13), ωB97M-V is off by a mean of 13 kJ/mol (12%), and misses the marks that were set beforehand. Its changes between like molecules are 52% off, and 23 of the 27 clear ones have the right sign. The other methods' mean errors are PBE0-D3(BJ) 14% (a miss), r²SCAN-D4 17% (a miss), ωB97M(2) 27% (a miss), CCSD(T) 9.9% on 18. CCSD(T)'s leaves out 2 cases with a free Cu atom or opposed spins, withheld by a rule made after this check showed that such values can be far off.", "check_of_the_search": "Of 139 random reactions that were searched again, with 2.5 times the effort and other random starts, 0 of 263 species and 2 of 32 saddles came out over 4 kJ/mol lower. The largest fall in a barrier was 41 kJ/mol (13%). The reaction enthalpies moved by a mean of 0.1 kJ/mol (0.04%). That leaves out 1 whose repeat hadn't ended.", "products_less_reactants": {"enthalpy_at_298_K_kJ_per_mol": {"ωB97M-V": 95.9, "PBE0-D3(BJ)": 98.3, "r²SCAN-D4": 100.1, "ωB97M(2)": 96.3, "CCSD(T)": 98.1, "ωB97M-V in PySCF": 96.6}, "agreement": "The 6 values agree on its sign. They span 4 kJ/mol, or 4% of ωB97M-V's.", "its_parts_kJ_per_mol": {"ωB97M-V electronic energy": 104.6, "spin–orbit shift": 0.0, "PBE0-D3(BJ) zero-point energy": -12.6, "heating to 298 K": 3.9}, "PBE0-D3(BJ)_entropy_at_298_K_J_per_mol_K": 147, "ωB97M-V_Gibbs_energy_at_1_bar_kJ_per_mol": {"298 K": 52, "500 K": 23, "700 K": -4}, "D3(BJ)_dispersion's_part_of_PBE0's_value_kJ_per_mol": 9.0}, "the_broken_bond_in_PBE0-D3(BJ)": {"ligand": "NH3", "distances_Å": {"Al–N": 2.078}, "bond_order": 0.39, "relaxed_force_constant_N_per_m": 97, "ligand's_intrinsic_charge_e": 0.23, "ligand's_Bader_charge_e": 0.02, "electronic_energy_to_part_the_unrelaxed_fragments_kJ_per_mol": 125, "their_relaxation_afterwards_kJ_per_mol": {"the rest": -18, "the ligand": 0}}, "ceilings_on_the_rate": {"method": "A rough ceiling, as no path was searched: the equilibrium constant, times the rate at which the two products would rejoin if every collision of hard spheres 5 Å across did so, and at most kT/h. A barrier to rejoining, a change of spin or the need to line up makes the real rate lower, perhaps by powers of ten. It's the forward rate alone, in the high-pressure limit, so a small molecule at a reactor's pressure can be far slower, and a surface far faster. The rates aren't checked against measurements, and an error of 10 kJ/mol changes one 8-fold at 300 °C. The methods share their entropies, whose error can be tenfold too, and isn't in the spread.", "200 °C": {"log10_of_the_rate_per_s": {"ωB97M-V": 7.0, "PBE0-D3(BJ)": 6.8, "r²SCAN-D4": 6.6, "ωB97M(2)": 7.0, "CCSD(T)": 6.8}, "spread_across_methods_in_powers_of_ten": 0.5, "in_ωB97M-V": {"set_by": "the products' parting", "ΔH_kJ_per_mol": 94, "log10_of_the_prefactor_of_exp(−ΔH/RT)_per_s": 17.4}}, "300 °C": {"log10_of_the_rate_per_s": {"ωB97M-V": 8.8, "PBE0-D3(BJ)": 8.5, "r²SCAN-D4": 8.4, "ωB97M(2)": 8.7, "CCSD(T)": 8.6}, "spread_across_methods_in_powers_of_ten": 0.4, "in_ωB97M-V": {"set_by": "the products' parting", "ΔH_kJ_per_mol": 93, "log10_of_the_prefactor_of_exp(−ΔH/RT)_per_s": 17.3}}, "400 °C": {"log10_of_the_rate_per_s": {"ωB97M-V": 10.0, "PBE0-D3(BJ)": 9.8, "r²SCAN-D4": 9.6, "ωB97M(2)": 9.9, "CCSD(T)": 9.8}, "spread_across_methods_in_powers_of_ten": 0.3, "in_ωB97M-V": {"set_by": "the products' parting", "ΔH_kJ_per_mol": 92, "log10_of_the_prefactor_of_exp(−ΔH/RT)_per_s": 17.1}}}, "species": [{"species": "AlMe3(NH3)", "name": "amminetrimethylaluminium", "formula": "C3H12AlN", "spin": "singlet", "starts_relaxed": {"by the learned potential": 32, "by DFT, until clearly higher": 1}, "in_PBE0-D3(BJ)": {"bonds_to_the_centre": [{"ligand": "Me", "count": 3, "distances_Å": {"Al–C": 1.98}, "bond_order": 0.78, "relaxed_force_constant_N_per_m": 208, "ligand's_intrinsic_charge_e": -0.44}, {"ligand": "NH3", "count": 1, "distances_Å": {"Al–N": 2.078}, "bond_order": 0.39, "relaxed_force_constant_N_per_m": 97, "ligand's_intrinsic_charge_e": 0.23}], "angles_degrees": {"C–Al–C": [117], "C–Al–N": [100]}, "centre's_charge_e": {"intrinsic": 1.08, "Bader": 2.35}, "dipole_moment_D": 4.84, "highest_filled_level_eV": -6.78, "orbital_gap_eV": 5.91, "zero_point_energy_kJ_per_mol": 380.4, "entropy_at_298_K_J_per_mol_K": 401, "strongest_harmonic_infrared_bands_[cm⁻¹,km/mol]": [[709, 133], [749, 365], [1214, 156], [1230, 149], [3089, 170]], "atoms_Å": "Al 0.000 0.000 0.000; C 1.358 -1.146 -0.873; H 1.493 -2.081 -0.318; H 1.081 -1.436 -1.893; H 2.348 -0.678 -0.926; C -1.894 -0.550 -0.173; H -2.600 0.226 0.145; H -2.104 -1.426 0.450; H -2.163 -0.834 -1.197; C 0.530 0.908 1.678; H 1.517 1.379 1.615; H -0.181 1.681 1.989; H 0.586 0.194 2.507; N 0.017 1.622 -1.298; H -0.232 1.339 -2.239; H 0.935 2.051 -1.338; H -0.644 2.333 -1.004"}}, {"species": "AlMe3", "name": "trimethylaluminium (TMA)", "formula": "C3H9Al", "spin": "singlet", "starts_relaxed": {"by the learned potential": 16, "by DFT, until clearly higher": 1}, "in_PBE0-D3(BJ)": {"bonds_to_the_centre": [{"ligand": "Me", "count": 3, "distances_Å": {"Al–C": 1.957}, "bond_order": 0.82, "relaxed_force_constant_N_per_m": 226, "ligand's_intrinsic_charge_e": -0.39}], "angles_degrees": {"C–Al–C": [119, 120, 121]}, "centre's_charge_e": {"intrinsic": 1.19, "Bader": 2.3}, "dipole_moment_D": 0.01, "highest_filled_level_eV": -7.54, "orbital_gap_eV": 7.11, "zero_point_energy_kJ_per_mol": 277.2, "entropy_at_298_K_J_per_mol_K": 356, "strongest_harmonic_infrared_bands_[cm⁻¹,km/mol]": [[710, 88], [755, 318], [1215, 91], [3097, 34], [3124, 45]], "atoms_Å": "Al 0.000 0.000 0.000; C -1.890 -0.506 -0.038; H -2.042 -1.444 0.507; H -2.235 -0.693 -1.060; H -2.550 0.240 0.410; C 0.627 1.535 1.042; H -0.177 2.063 1.559; H 1.144 2.259 0.404; H 1.358 1.224 1.796; C 1.309 -1.064 -0.994; H 1.976 -1.596 -0.306; H 0.851 -1.812 -1.645; H 1.955 -0.432 -1.612"}}, {"species": "NH3", "name": "ammonia", "formula": "H3N", "smiles": "N", "spin": "singlet"}], "run_times": ["search over shapes, conformers and spins, with the learned potential OrbMol-v2, 3 runs (4 to 17 atoms): 11 to 91 s each on 4 vCPUs (AMD EPYC).", "PBE0-D3(BJ) relaxations and vibrations, in our DFT code (17 atoms): 53 s on 8 vCPUs (AMD EPYC).", "single points in four functionals, with PBE0's charges and bond orders, in our DFT code (17 atoms): 57 s on 8 vCPUs (AMD EPYC).", "PBE0-D3(BJ) relaxations and vibrations, in our DFT code, 2 runs (4 to 13 atoms): 7 to 23 s each on 4 vCPUs (AMD EPYC).", "single points in four functionals, with PBE0's charges and bond orders, in our DFT code, 2 runs (4 to 13 atoms): 15 to 45 s each on 4 vCPUs (AMD EPYC).", "CCSD(T) in a triple-zeta basis, and MP2 in a quadruple-zeta one, in our DFT code, 2 runs (13 to 17 atoms): 12 to 57 s each on 16 vCPUs (AMD EPYC).", "CCSD(T) in a triple-zeta basis, and MP2 in a quadruple-zeta one, in our DFT code (4 atoms): 3 s on 4 vCPUs (AMD EPYC).", "PBE0-D3(BJ) single points of the two unrelaxed fragments, in our DFT code (13 atoms): 8 s on 4 vCPUs (AMD EPYC)."]}